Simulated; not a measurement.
{"formula": "Cs2CaPu3O12", "space_group": "P-1", "property": "band gap", "method": {"name": "HSE06, without phonons or spin–orbit coupling", "program": "dft", "known_error": "We have no test on such magnets, and in our tests on four magnetic dioxides of actinides HSE06 missed the measured gap by 0.3 eV on average."}, "notes": ["The least direct gap is taken within one spin.", "Spin–orbit coupling, which is left out, splits a partly filled f shell, and may change this gap markedly.", "Coordinates of k are in the reciprocal axes of the conventional cell.", "The remaining notes are on the crystal's structure and ground state.", "A partly filled 5f shell has several states in r²SCAN, and a calculation can end in one that is up to 0.1 eV per atom above the lowest, with another gap and another ranking of the magnetic orders. An order of the 5f electrons can distort a crystal far more here than it really does: in our tests it strained a cubic one by 3.5%.", "r²SCAN puts the filled 5f levels of plutonium too high and the empty ones too low, so the real gap may be much wider than r²SCAN's, as it was by 1.5 to 2 eV in our tests of three dioxides.", "r²SCAN can choose the wrong magnetic order, or give one to a crystal that really has none."], "caution": "The crystal's structure or ground state is in some doubt; see the notes after the results.", "values": {"band_gap_eV": 2.47, "gap_type": "indirect", "valence_top_at": "zone-boundary point k = (0, 0.5, 0.5)", "conduction_bottom_at": "zone-boundary point k = (0.5, 0.5, 0.5)", "least_direct_gap_eV": 2.51, "least_direct_gap_at": "zone-boundary point k = (0.5, 0.5, 0.5)", "band_gap_with_spin_orbit_eV": null}, "structure": {"cell": {"a": 7.625, "b": 7.647, "c": 7.674, "alpha": 62.49, "beta": 63.49, "gamma": 62.93}, "sites": [["Cs", "2i", 0.393, 0.37, 0.3789], ["Ca", "1a", 0, 0, 0], ["Pu", "1b", 0, 0, 0.5], ["Pu", "1c", 0, 0.5, 0], ["Pu", "1d", 0.5, 0, 0], ["O", "2i", 0.0685, 0.708, 0.6621], ["O", "2i", 0.0715, 0.6485, 0.0763], ["O", "2i", 0.0915, 0.0541, 0.6515], ["O", "2i", 0.3051, 0.3169, 0.9261], ["O", "2i", 0.3181, 0.9289, 0.2901], ["O", "2i", 0.3516, 0.9274, 0.921]], "relaxed_in": "r²SCAN", "starting_structure": "a calculated one from the Alexandria database"}, "ground_state": {"method": "r²SCAN", "program": "dft", "energy_above_hull_meV_per_atom": 22, "band_gap_eV": 0.85, "band_gap_with_spin_orbit_eV": 0.63, "magnetic_order": "ferrimagnetic"}, "notes_on_the_results": {"notes": ["Both edges belong to the majority spin.", "HSE06 with spin–orbit coupling isn't set up here for magnets. The change that the coupling makes in r²SCAN would leave a gap of 2.25 eV, but what it does to this partly filled shell there needn't hold in HSE06.", "The remaining notes are on the crystal's structure and ground state.", "The crystal's relaxation began in space group R-3m with 18 atoms in the primitive cell, and didn't keep that symmetry.", "The ground state's moments on plutonium are the spins alone, without the orbital moments that spin–orbit coupling brings. The real moments on plutonium, and their order, may be quite different, or they may vanish.", "Against the structure on which the magnetic orders were first compared, the lowest one's relaxation strains the crystal by up to 1.5% and shifts atoms by up to 0.20 Å."]}, "run_times": {"this_property": ["HSE06 single point with band energies, 2 runs (18 atoms, 3×3×3 k-mesh, bands at 8 k-points, spin-polarised): 11 to 13 min each on 16 vCPUs.", "PBEsol+U single point, 2 runs (18 atoms, 12 k-points, spin-polarised): 32 to 41 s each on 4 vCPUs (Intel Xeon).", "PBEsol+U search for the lowest filling of the orbitals (18 atoms, 12 k-points, spin-polarised, light settings): 84 s on 4 vCPUs (Intel Xeon).", "Together these used 6.4 vCPU-hours."]}}